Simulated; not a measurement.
{"material": "amorphous SiO₂/largely crystalline HfO₂ with an oxide layer of 75% Ba and 25% Ge", "family": "dipole layers between amorphous silica and largely crystalline hafnia", "design": {"dopant": "Ba", "codopant": "Ge", "share": 25}, "added_cations_1e14_per_cm2": {"Ba": 5.44, "Ge": 1.81}, "method": "Learned potentials made this structure. NEP89 quenched the two films, and PET-MAD relaxed them, and then, with every mass set to 25 u, melted the middle of the stack at 5000 K, held it at 3200 K for 4.5 ps, cooled it to 1400 K in 9 ps and then to 100 K, and relaxed it. r²SCAN at 500 eV (PAW, Γ point, dipole correction) then relaxed it for up to 12 steps, towards 0.12 eV/Å. Atoms tagged 0 stayed where the potentials put them, and those tagged 2 moved as one body. The undoped stacks' and crystalline oxides' values were calculated beforehand in the DFT code, with the same PAW files. A threshold shift is the vacuum step of a blank, which is the same stack with a layer of HfO₂, less this stack's.", "check_against_measurements": "This method missed its check: for six elements, differences between mean shifts were 0.32 V off, where 0.25 was allowed and predicting no change gives 0.44. That supports a large change's direction, and not its size. The other quantities are unchecked. No measured shift was compared for Ba. No measured shift was compared for Ge.", "limits": "There is no silicon channel, gate metal or fixed charge, and the layer was put at the interface by hand. The potentials have no explicit long-range electrostatics. PET-MAD's energies favour large dipoles more than r²SCAN's do, so it probably exaggerates differences between layers. The slab's free faces can set its gap. The melt's height is fixed by an assumed volume for each oxide, which the added thickness mostly repeats.", "note": "This is one small glass. Its step scatters from glass to glass by 0.6 to 1.2 V, depending on the layer, so only the mean of many is a prediction. A state's shares are as the DFT code divides it among the atoms, and another division would give other shares.", "zero_of_the_shifts": "The blank only adds HfO₂ to HfO₂, which should shift nothing, yet its vacuum step lies 0.26 ± 0.05 V from that of the stack with no layer, for an unknown cause. So the zero of these shifts is unsure by about that much, and those from the blank were mostly more negative than the measured ones.", "threshold_shift_of_all_cells_V": {"mean": -1.152, "standard_error": 0.093, "cells": 126, "mean_from_the_stack_with_no_layer": -0.889}, "r2SCAN": {"vacuum_step_hafnia_less_silica_eV": -2.511, "slab_gap_eV": 1.54, "highest_filled_state_shares": {"Si": 0.07, "O": 0.93, "Hf": 0.0, "Ba": 0.0, "Ge": 0.0}, "lowest_empty_state_shares": {"Si": 0.0, "O": 0.5, "Hf": 0.49, "Ba": 0.01, "Ge": 0.0}, "threshold_shift_V": 1.35, "largest_force_left_eV_per_angstrom": 0.081, "dopants": {"Ba": {"effective_coordination_number": 5.73, "oxygen_bond_angstrom": 2.761, "share_of_its_oxygens_on_Si": 0.54, "share_of_its_oxygens_on_Hf": 0.54}, "Ge": {"effective_coordination_number": 3.95, "oxygen_bond_angstrom": 1.766, "share_of_its_oxygens_on_Si": 0.38, "share_of_its_oxygens_on_Hf": 0.62}}, "Si_O_Si_bridges": 42, "oxygens_on_one_Si": 13, "O_O_bonds": 0}, "structure_from_the_learned_potentials": {"cell_angstrom": [10.5, 10.5, 30.0], "elements": "Si Si O O Si O Si O Si Si O O O O O O Si O O Si O O Si O O O O O Si O O O O Si O O Si Si O O Si O Si Si O O Si Si O O O O O O Si O O O O O O O Si O O Si O Si Si O O Si O O O O O O Hf O Hf O O O Hf O O O O O O O Hf O O Hf O O O Hf O Hf Hf Hf Hf O Hf O Hf Hf O Hf O O O O O Hf O O Hf Hf O O Hf Hf O O O O O O O O O Hf Hf O O O Hf O Hf Hf Ba O Ba O Ge O O Ba Ba O O Ba O O Ba Ge O O", "tags": "010100001110000111011110010011111110011000011100010101100011100111101110222111122111211111221222111121221221211221212112212121111211122211211112111111111111111111", "positions_angstrom": [[4.026, 0.804, 6.246], [7.927, 3.828, 11.968], [7.85, 9.579, 5.4], [6.188, 7.6, 9.96], [6.425, 9.243, 6.158], [7.815, 1.216, 8.614], [9.622, 6.257, 6.076], [5.628, 2.714, 8.894], [5.269, 7.964, 11.276], [2.766, 2.542, 10.644], [0.69, 5.228, 12.38], [0.784, 2.546, 5.556], [5.471, 4.987, 5.607], [0.204, 5.222, 5.375], [9.85, 6.064, 7.694], [4.216, 6.972, 8.461], [6.802, 1.965, 9.646], [2.234, 8.495, 8.99], [6.724, 6.075, 7.668], [5.696, 6.498, 8.871], [10.271, 4.599, 9.937], [3.624, 3.902, 10.401], [0.258, 4.032, 11.423], [9.876, 7.841, 5.729], [8.093, 5.905, 5.566], [6.401, 8.942, 12.027], [2.8, 4.302, 5.495], [1.184, 4.244, 7.568], [7.11, 10.186, 11.269], [6.15, 0.717, 10.487], [1.646, 6.167, 9.24], [2.47, 2.124, 9.121], [7.122, 3.099, 13.22], [4.698, 4.008, 9.185], [5.654, 5.157, 9.763], [3.598, 0.368, 7.78], [8.024, 10.09, 8.524], [2.595, 7.112, 8.172], [0.794, 9.116, 15.843], [4.524, 2.376, 6.09], [1.084, 0.961, 5.859], [5.212, 10.276, 5.774], [9.383, 9.387, 5.97], [1.163, 10.45, 16.905], [9.486, 3.295, 12.167], [1.923, 0.04, 10.095], [1.238, 4.073, 5.956], [2.177, 0.593, 8.569], [4.113, 4.438, 7.747], [5.364, 1.19, 13.76], [6.049, 7.687, 5.759], [4.892, 6.822, 12.298], [2.629, 0.649, 5.378], [8.183, 9.625, 10.126], [6.953, 1.516, 13.579], [6.734, 9.429, 7.76], [9.28, 9.691, 7.575], [1.032, 0.646, 7.446], [7.482, 3.068, 10.607], [1.374, 2.88, 11.382], [1.554, 8.546, 11.734], [10.432, 10.447, 5.277], [4.257, 4.004, 6.19], [7.051, 1.076, 17.581], [7.912, 5.4, 12.196], [2.466, 9.055, 10.479], [2.132, 7.005, 6.704], [0.467, 5.274, 8.588], [3.724, 1.484, 13.321], [5.406, 9.209, 15.823], [4.026, 8.933, 10.883], [6.55, 6.152, 6.073], [5.494, 9.831, 23.911], [7.959, 8.412, 22.568], [2.944, 9.955, 24.024], [3.312, 7.803, 17.27], [7.383, 6.647, 20.417], [0.311, 1.332, 22.07], [1.379, 9.21, 13.676], [10.467, 9.982, 24.067], [9.795, 1.408, 23.714], [8.249, 8.959, 18.889], [10.442, 7.864, 21.842], [8.845, 4.08, 17.896], [9.562, 4.746, 23.581], [0.919, 9.494, 18.301], [10.491, 7.58, 13.921], [6.522, 7.455, 17.724], [9.629, 1.571, 19.379], [0.313, 4.875, 21.96], [3.055, 6.612, 23.952], [7.984, 4.56, 22.397], [4.871, 0.699, 20.052], [0.559, 3.071, 23.861], [8.428, 6.438, 24.042], [6.715, 10.016, 22.341], [5.179, 9.728, 18.569], [2.844, 10.37, 16.473], [6.283, 4.953, 18.318], [6.889, 9.626, 17.217], [5.523, 1.356, 22.105], [6.327, 8.203, 19.808], [4.198, 8.294, 23.462], [1.888, 3.067, 22.335], [8.062, 2.405, 18.687], [2.711, 8.321, 22.048], [1.6, 10.018, 22.418], [7.958, 1.316, 14.874], [4.25, 1.108, 23.715], [1.003, 1.143, 19.698], [4.459, 2.41, 19.288], [9.621, 8.087, 23.619], [0.368, 6.498, 23.923], [5.471, 8.33, 21.752], [2.789, 4.86, 22.107], [9.872, 6.877, 18.232], [5.776, 1.798, 24.723], [5.269, 4.178, 19.871], [8.542, 6.181, 15.978], [8.646, 3.018, 24.423], [6.924, 6.386, 22.525], [8.087, 5.971, 17.899], [8.034, 0.928, 22.993], [10.21, 10.382, 13.643], [4.318, 4.995, 23.616], [4.745, 6.214, 17.502], [4.852, 5.734, 15.657], [6.662, 10.245, 20.413], [3.077, 10.312, 20.046], [3.475, 3.072, 23.786], [0.57, 9.868, 20.667], [6.853, 2.954, 20.108], [3.285, 2.77, 14.193], [5.547, 6.824, 23.899], [2.728, 1.203, 22.194], [1.682, 6.522, 22.354], [10.357, 7.204, 15.838], [5.367, 4.99, 21.803], [6.007, 4.351, 24.403], [0.88, 5.58, 15.931], [2.953, 8.461, 19.201], [3.738, 4.796, 18.484], [10.133, 8.403, 19.637], [6.836, 2.865, 23.483], [9.759, 7.168, 11.308], [2.974, 8.118, 14.516], [9.953, 3.712, 14.878], [4.504, 7.251, 19.533], [9.266, 0.069, 15.072], [1.593, 1.388, 17.799], [8.371, 9.228, 15.809], [6.667, 6.938, 14.157], [3.871, 2.392, 16.668], [1.524, 7.263, 19.858], [10.339, 0.868, 16.245], [1.099, 4.846, 18.818], [1.718, 2.859, 20.304], [7.707, 0.562, 12.487], [3.029, 5.512, 13.52], [3.674, 8.916, 15.881], [3.673, 1.704, 11.702], [2.787, 0.189, 13.624]]}, "structure_after_r2SCAN": {"cell_angstrom": [10.5, 10.5, 30.0], "elements": "Si Si O O Si O Si O Si Si O O O O O O Si O O Si O O Si O O O O O Si O O O O Si O O Si Si O O Si O Si Si O O Si Si O O O O O O Si O O O O O O O Si O O Si O Si Si O O Si O O O O O O Hf O Hf O O O Hf O O O O O O O Hf O O Hf O O O Hf O Hf Hf Hf Hf O Hf O Hf Hf O Hf O O O O O Hf O O Hf Hf O O Hf Hf O O O O O O O O O Hf Hf O O O Hf O Hf Hf Ba O Ba O Ge O O Ba Ba O O Ba O O Ba Ge O O", "tags": "010100001110000111011110010011111110011000011100010101100011100111101110222111122111211111221222111121221221211221212112212121111211122211211112111111111111111111", "positions_angstrom": [[4.026, 0.804, 6.246], [7.968, 3.801, 11.932], [7.85, 9.579, 5.4], [6.232, 7.609, 9.919], [6.425, 9.243, 6.158], [7.815, 1.216, 8.614], [9.622, 6.257, 6.076], [5.628, 2.714, 8.894], [5.303, 7.981, 11.217], [2.794, 2.548, 10.61], [0.681, 5.154, 12.398], [0.784, 2.546, 5.556], [5.471, 4.987, 5.607], [0.204, 5.222, 5.375], [9.85, 6.064, 7.694], [4.209, 6.95, 8.496], [6.802, 1.963, 9.635], [2.256, 8.508, 8.892], [6.724, 6.075, 7.668], [5.702, 6.495, 8.865], [10.294, 4.565, 9.932], [3.622, 3.927, 10.38], [0.279, 3.976, 11.404], [9.876, 7.841, 5.729], [8.093, 5.905, 5.566], [6.415, 8.957, 11.998], [2.8, 4.302, 5.495], [1.184, 4.244, 7.568], [7.14, 10.186, 11.241], [6.164, 0.718, 10.487], [1.624, 6.188, 9.261], [2.458, 2.128, 9.103], [7.157, 3.092, 13.19], [4.714, 4.018, 9.177], [5.68, 5.155, 9.761], [3.598, 0.368, 7.78], [8.024, 10.09, 8.524], [2.596, 7.077, 8.143], [0.976, 9.116, 15.697], [4.524, 2.376, 6.09], [1.084, 0.961, 5.859], [5.212, 10.276, 5.774], [9.383, 9.387, 5.97], [1.342, 10.47, 16.723], [9.506, 3.22, 12.117], [1.936, 0.02, 10.082], [1.238, 4.073, 5.956], [2.177, 0.593, 8.569], [4.113, 4.438, 7.747], [5.431, 1.179, 13.702], [6.049, 7.687, 5.759], [4.945, 6.822, 12.222], [2.629, 0.649, 5.378], [8.208, 9.62, 10.111], [7.023, 1.501, 13.523], [6.734, 9.429, 7.76], [9.28, 9.691, 7.575], [1.032, 0.646, 7.446], [7.495, 3.069, 10.577], [1.416, 2.844, 11.389], [1.625, 8.468, 11.627], [10.432, 10.447, 5.277], [4.257, 4.004, 6.19], [7.204, 1.028, 17.463], [7.992, 5.372, 12.157], [2.512, 9.032, 10.384], [2.132, 6.882, 6.702], [0.467, 5.274, 8.588], [3.804, 1.478, 13.216], [5.566, 9.197, 15.626], [4.067, 8.943, 10.804], [6.55, 6.152, 6.073], [5.778, 9.822, 23.674], [8.244, 8.402, 22.332], [3.229, 9.945, 23.787], [3.528, 7.789, 17.065], [7.661, 6.622, 20.171], [0.604, 1.343, 21.842], [1.487, 9.195, 13.526], [10.752, 9.973, 23.83], [10.08, 1.398, 23.477], [8.451, 8.913, 18.671], [10.7, 7.808, 21.611], [9.032, 4.049, 17.67], [9.847, 4.736, 23.344], [1.11, 9.533, 18.134], [10.613, 7.573, 13.788], [6.714, 7.431, 17.496], [9.844, 1.579, 19.224], [0.594, 4.862, 21.724], [3.34, 6.603, 23.715], [8.268, 4.55, 22.16], [5.103, 0.672, 19.824], [0.844, 3.062, 23.624], [8.713, 6.428, 23.805], [7.0, 10.007, 22.104], [5.342, 9.654, 18.396], [3.031, 10.37, 16.321], [6.479, 4.955, 18.111], [7.058, 9.591, 17.004], [5.808, 1.346, 21.868], [6.562, 8.166, 19.588], [4.483, 8.285, 23.226], [2.173, 3.058, 22.098], [8.28, 2.368, 18.488], [2.996, 8.312, 21.811], [1.885, 10.008, 22.181], [8.047, 1.287, 14.803], [4.535, 1.098, 23.478], [1.225, 1.128, 19.501], [4.718, 2.384, 19.074], [9.905, 8.077, 23.382], [0.653, 6.488, 23.686], [5.747, 8.307, 21.53], [3.074, 4.85, 21.871], [10.083, 6.871, 18.029], [6.061, 1.789, 24.486], [5.489, 4.166, 19.651], [8.726, 6.161, 15.805], [8.931, 3.008, 24.186], [7.209, 6.377, 22.288], [8.292, 5.951, 17.725], [8.319, 0.918, 22.756], [10.327, 10.377, 13.487], [4.603, 4.986, 23.38], [4.929, 6.187, 17.291], [5.004, 5.654, 15.47], [6.896, 10.215, 20.18], [3.282, 10.315, 19.846], [3.759, 3.062, 23.549], [0.757, 9.857, 20.498], [7.103, 2.984, 19.902], [3.362, 2.773, 14.065], [5.832, 6.814, 23.662], [3.013, 1.194, 21.957], [1.967, 6.512, 22.117], [10.529, 7.209, 15.699], [5.652, 4.98, 21.576], [6.291, 4.341, 24.166], [1.082, 5.604, 15.795], [3.216, 8.458, 18.987], [3.94, 4.761, 18.275], [10.368, 8.388, 19.44], [7.12, 2.855, 23.246], [9.836, 7.129, 11.216], [3.105, 8.109, 14.339], [10.027, 3.788, 14.772], [4.725, 7.211, 19.34], [9.398, 0.075, 14.919], [1.766, 1.416, 17.593], [8.543, 9.197, 15.634], [6.785, 6.933, 14.011], [4.071, 2.441, 16.468], [1.766, 7.26, 19.627], [10.48, 0.851, 16.095], [1.293, 4.816, 18.603], [1.982, 2.844, 20.076], [7.783, 0.553, 12.438], [3.107, 5.474, 13.382], [3.83, 8.925, 15.675], [3.755, 1.695, 11.602], [2.877, 0.183, 13.514]]}, "run_times": ["melt and quench of 2 cells with the learned potential PET-MAD, 64 runs (162 atoms): 2,371 to 5,927 s each on 4 vCPUs (AMD EPYC, Intel Xeon).", "r²SCAN relaxation, 126 runs (162 atoms): 121 to 983 s each on 16 vCPUs (AMD EPYC, Intel Xeon).", "HSE06 single point, 4 runs (162 atoms): 377 to 1,024 s each on 16 vCPUs (AMD EPYC, Intel Xeon).", "r²SCAN relaxation (162 atoms): 635 s on 16 vCPUs (AMD EPYC)."]}